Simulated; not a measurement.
{"formula": "CrIr3", "space_group": "Pm-3m", "property": "core-level shift in X-ray photoemission", "of": {"line": "Ir 4f", "reference": "iridium, in space group 225"}, "method": {"name": "r²SCAN without spin–orbit coupling, with a core electron lifted to the Fermi level on one atom in a supercell of 32 atoms, and the valence electrons relaxed (ΔSCF). Our own script subtracts the reference crystal's result", "program": "VASP 6.6.1", "known_error": "Our only tests on magnets were ten lines of Fe, Co, Ni, NiO, Co₃Sn₂S₂, CuBi₂O₄ and VN (to which r²SCAN gives moments), of which divalent Cu's lay 1.5 eV below the measured one, and the others from 0.7 below to 0.4 above, while in ionic oxides without moments most lines were about 1 eV too high."}, "notes": ["A positive shift is a higher binding energy than the reference's. The initial-state part is from the level's depth in the ground state, and the screening part is positive where the hole is screened less well than in the reference. Satellites, vibrations and surfaces are left out.", "The level's depth is from the crystal's own cell, and the screening part from two runs of the supercell with the same settings, with the hole and without. There the hole's atom is a species of its own, and the others may have softer PAW files.", "The reference was calculated at its measured structure.", "The remaining notes are on the crystal's structure and ground state.", "r²SCAN can give a metal moments that are too large, or that the real one lacks, and can choose the wrong order."], "structure": {"cell": {"a": 3.806}, "sites": [["Cr", "1a", 0, 0, 0], ["Ir", "3c", 0, 0.5, 0.5]], "relaxed_in": "r²SCAN", "starting_structure": "a calculated one from the Materials Project"}, "values": {"binding_energy_from_the_fermi_level_eV": 60.4, "binding_energy_shift_eV": -0.4, "initial_state_part_eV": -0.38, "screening_part_eV": -0.02, "counted_from": "the Fermi level", "reference_counted_from": "the Fermi level"}, "ground_state": {"method": "r²SCAN", "program": "our DFT code", "energy_above_hull_meV_per_atom": 0, "magnetic_order": "ferromagnetic"}, "notes_on_the_results": {"notes": ["The spins were started in the crystal's ferromagnetic order. The reference, iridium, is calculated with no moments allowed, so any shift includes what the moments themselves do. The calculated moment on Ir, if it is real, would split the line into a multiplet. That is left out, since the level is averaged over both spins, so a spectrum's tallest peak may lie elsewhere."]}, "run_times": {"this_property": ["VASP, r²SCAN ground state with its core levels, 2 runs: 13 s (1 atom, 24×24×24 k-mesh) and 79 s (4 atoms, 4,000 k-points, spin-polarised) on 16 vCPUs.", "VASP, r²SCAN ΔSCF core-level binding energy from a ground state and a core-hole run, 2 runs: 4.0 min (27 atoms, 4×4×4 k-mesh) and 11 min (32 atoms, 54 k-points, spin-polarised) on 16 vCPUs.", "Together these used 4.4 vCPU-hours.", "Its runs, timed or not, include those on its reference."]}}